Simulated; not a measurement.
{"formula": "Ti3Pd2Sn3", "space_group": "P-62m", "property": "Mössbauer parameters", "of": {"nucleus": "119Sn"}, "method": {"name": "r²SCAN", "program": "dft", "known_error": "In our tests its isomer shifts missed 27 measured ones by 0.12 mm/s on average, and its splittings were typically a quarter off, and too large for tin(II)."}, "notes": ["The parameters are for atoms at rest. Velocities are for the γ ray of 23.87 keV. The splitting has the sign of eQVzz, for the excited level's tabulated quadrupole moment Q of −132 mb (Stone, IAEA, INDC(NDS)-0833, 2021).", "The hyperfine field rests on the calculated magnetic order, leaves out its orbital and dipolar parts, and isn't given as a value. At Sb in Pd₂MnSb it was 15% too large (Phys. Rev. C 13, OSTI 7362589).", "The isomer shift is against CaSnO₃ or SnO₂, from the density at the nucleus by a straight line that is fitted to the measured shifts of 27 sites. How well it ranks similar crystals hasn't been tested.", "Spin–orbit coupling is left out, which can move the gradients at and beside Sn. In our tests it moved some heavy elements' by next to nothing, and Bi's in Bi₂Se₃ by over half.", "The gradients are those of the magnetic state, whose order, uneven filling of the orbitals or slight distortion can give a site a gradient or an asymmetry that the structure's symmetry forbids."], "caution": "The crystal's structure or ground state is in some doubt; see the notes after the results.", "values": {"sites": {"Sn": {"isomer_shift_mm_per_s": 1.79, "quadrupole_splitting_mm_per_s": 1.2, "Vzz_1e21_V_per_m2": -14.5, "asymmetry": 0.11, "Vzz_axis": "at right angles to c", "contact_hyperfine_field_T": null}}}, "structure": {"cell": {"a": 7.498, "c": 3.014}, "sites": [["Ti", "3f", 0.3737, 0, 0], ["Pd", "2d", "1/3", "2/3", 0.5], ["Sn", "3g", 0.7373, 0, 0.5]], "relaxed_in": "r²SCAN", "starting_structure": "a calculated one from the Alexandria database"}, "ground_state": {"method": "r²SCAN", "program": "dft", "energy_above_hull_meV_per_atom": 110, "magnetic_order": "antiferromagnetic"}, "notes_on_the_results": {"notes": ["At Sn the calculation gives a contact hyperfine field of size 9.2 to 12.8 T.", "By Löwdin's projections, Sn's valence shell holds 1.40 s and 3.00 p electrons, of which the p orbital along the axis of Vzz holds 1.13 electrons, and the two across it 0.94 each on average. These counts move charge from anions to cations, so they compare only between sites with like neighbours, and to about 0.03 electron. In our tests an imbalance of under 0.2 electron followed the gradient poorly. In a few test crystals an s electron was worth about +3.6 mm/s of shift, and a p electron −0.4.", "The remaining notes are on the crystal's structure and ground state.", "DFT often gives a metal weak moments that the real one lacks, so this one's may not be real."]}, "run_times": {"this_property": ["r²SCAN single point with electric field gradients, 2 runs (16 atoms, spin-polarised): 92 s (300 k-points) and 3.5 min (672 k-points) on 16 vCPUs.", "r²SCAN single point (16 atoms, 384 k-points, spin-polarised): 3.1 min on 16 vCPUs (Intel Xeon).", "Together these used 2.2 vCPU-hours."]}}